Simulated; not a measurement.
{"formula": "Sr4Pd4Al", "space_group": "P4_2/n", "property": "orbital make-up of the electronic states", "method": {"name": "r²SCAN, with Löwdin's projections of the states", "program": "our DFT code", "known_error": "In our tests on 61 crystals, our DFT code and VASP agreed within 0.05 eV on a centre and 1 point on a share nine times in ten, but another choice of orbitals often changes a share by 10 to 60% of itself, and typically moves a centre by 0.1 eV, or by 0.3 for an early metal's d and 0.7 for a metal's p."}, "notes": ["Our DFT code projects the states on free atoms' orbitals, made orthogonal by Löwdin's method, and our own script averages over energy, so counts and shares are approximate.", "A shell's centre is the mean energy of the middle 80% of its filled states, over all its element's atoms, and its marks are the means around their 10% and 90% points. Its count includes its share of the bonds, so a formally empty shell has one too.", "Energies are from the Fermi level, and states are counted down to −12 eV, or −17 for Al 3p. A shell may have gaps between its marks, so its centre is a mean and needn't be a level. Weight in a distant band can pull a mark far out, and the centre too.", "Densities of states are of both spins, and are converged to about 5%, except beside narrow peaks and in dips. Those at the Fermi level are averaged over about 0.1 eV, so beside a steep edge they take in its tail.", "The rest of the states lies in shells that aren't named, such as most elements' outer s, or in no orbital, as between the atoms. Most metals' empty p shells aren't projected on, so their neighbours' counts and shares take in part of that weight.", "The empty d shell of Sr is projected on for the shares, and not for the counts.", "The d shell of Sr is wide enough to take in part of the neighbours' states, so its weight at the Fermi level can be too high."], "structure": {"origin_choice": 2, "cell": {"a": 8.908, "c": 6.146}, "sites": [["Sr", "8g", 0.0364, 0.6849, 0.1151], ["Pd", "8g", 0.0267, 0.3687, 0.3931], ["Al", "2a", 0.25, 0.25, 0.25]], "relaxed_in": "r²SCAN", "starting_structure": "a calculated one from the Alexandria database"}, "values": {"filled_shells": {"Pd 4d": {"electrons_per_atom": 9.6, "centre_eV": -2.91, "lower_mark_eV": -3.8, "upper_mark_eV": -2.1}, "Al 3p": {"electrons_per_atom": 2.3, "centre_eV": -2.6, "lower_mark_eV": -4.2, "upper_mark_eV": -0.4}}, "states_at_the_fermi_level_per_eV_per_atom": 0.51, "mean_states_per_eV_per_atom_in_ranges_from_the_fermi_level": {"−1.5 to 0 eV": 0.39, "−0.3 to 0 eV": 0.52, "0 to 0.3 eV": 0.48, "0 to 1.5 eV": 0.57}, "shares_at_the_fermi_level_percent": {"Sr 4d": 42, "Al 3p": 16, "Pd 4d": 12, "the rest": 30}, "states_at_the_fermi_level_per_eV_per_atom_of_its_element": {"Sr 4d": 0.48, "Pd 4d": 0.14, "Al 3p": 0.73}}, "ground_state": {"method": "r²SCAN", "program": "our DFT code", "energy_above_hull_meV_per_atom": 74, "magnetic_order": "none"}, "notes_on_the_results": {"notes": ["Within 1.5 eV of the Fermi level the density of states, per eV and atom and averaged over about 0.1 eV, is highest (0.79) at the upper end of that range. Within 1.5 eV of the Fermi level it is lowest (0.26) at −0.70 eV."]}, "run_times": {"this_property": ["Our DFT code, r²SCAN single point with density of states, 2 runs (18 atoms, 96 k-points, 704-point k-mesh for the density of states): 77 s to 1.7 min each on 16 vCPUs (Intel Xeon).", "Of these, the runs added for the analysis of the shells (methods run: r²SCAN) used 27 vCPU-minutes.", "Of these, the runs added for the analysis of the Fermi level (methods run: r²SCAN) used 21 vCPU-minutes.", "A calculation may also rest on runs that weren't added for it."]}}